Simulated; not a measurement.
{"formula": "C9H18S2Te", "space_group": "P2_1", "property": "band gap", "method": {"name": "HSE06, without phonons or spin–orbit coupling, but for the values that name the coupling", "program": "dft", "known_error": "In our tests on crystals of molecules or rare-gas atoms, HSE06's gap was 2 to 4.6 eV narrower than our G₀W₀'s and 3.8 narrower than one measured band gap, though 0.3 above one edge of absorption."}, "notes": ["HSE06's band edges were sought on its k-mesh, at points where the ground state's bands lie at or near their edges, and where its own levels pointed to a narrower gap. So a place that symmetry doesn't fix is usually taken from those bands, and is only rough.", "The change that spin–orbit coupling makes to the gap is from HSE06 made self-consistent with it.", "Coordinates of k are in the reciprocal axes of the conventional cell."], "structure": {"cell": {"a": 7.687, "b": 5.427, "c": 13.693, "beta": 94.34}, "sites": [["C", "2a", 0.0027, 0, 0.3649], ["C", "2a", 0.0267, 0.6839, 0.2284], ["C", "2a", 0.0735, 0.2705, 0.6862], ["C", "2a", 0.2636, 0.8415, 0.059], ["C", "2a", 0.3023, 0.2311, 0.4501], ["C", "2a", 0.3778, 0.326, 0.3574], ["C", "2a", 0.4182, 0.9149, 0.1288], ["C", "2a", 0.4467, 0.1917, 0.1329], ["C", "2a", 0.4561, 0.6943, 0.6658], ["H", "2a", 0.0297, 0.1394, 0.3103], ["H", "2a", 0.0214, 0.0069, 0.7999], ["H", "2a", 0.0783, 0.1196, 0.6328], ["H", "2a", 0.0868, 0.5798, 0.5856], ["H", "2a", 0.1657, 0.6682, 0.25], ["H", "2a", 0.2092, 0.3087, 0.7117], ["H", "2a", 0.2023, 0.3566, 0.4735], ["H", "2a", 0.2592, 0.643, 0.0466], ["H", "2a", 0.2659, 0.9322, 0.9878], ["H", "2a", 0.2788, 0.306, 0.2964], ["H", "2a", 0.3267, 0.2867, 0.149], ["H", "2a", 0.3499, 0.7384, 0.6109], ["H", "2a", 0.4033, 0.2162, 0.5107], ["H", "2a", 0.4009, 0.8427, 0.2021], ["H", "2a", 0.4033, 0.5238, 0.3652], ["H", "2a", 0.4821, 0.26, 0.062], ["H", "2a", 0.4629, 0.3261, 0.8938], ["H", "2a", 0.4742, 0.4943, 0.6653], ["Te", "2a", 0.0103, 0.9422, 0.1064], ["S", "2a", 0.2059, 0.9263, 0.4359], ["S", "2a", 0.3753, 0.7883, 0.7812]], "relaxed_in": "r²SCAN+rVV10", "starting_structure": "a measured one from the Crystallography Open Database"}, "values": {"band_gap_eV": 4.14, "gap_type": "indirect, but nearly direct", "valence_top_at": "near k = (0, 0.29, 0)", "conduction_bottom_at": "Γ", "least_direct_gap_eV": 4.16, "least_direct_gap_at": "near k = (0, 0.21, 0)", "band_gap_with_spin_orbit_eV": 4.1, "least_direct_gap_with_spin_orbit_eV": 4.12}, "ground_state": {"method": "r²SCAN+rVV10", "program": "dft", "energy_above_hull_meV_per_atom": 97, "band_gap_eV": 3.38, "band_gap_with_spin_orbit_eV": 3.36, "magnetic_order": "none"}, "run_times": {"this_property": ["HSE06 single point with band energies, 2 runs (60 atoms): 50 s (9 k-points, bands at 2 k-points) and 1.9 min (12 k-points, bands at 8 k-points) on 16 vCPUs (Intel Xeon).", "HSE06+SOC single point with band energies (60 atoms, 9 k-points, bands at 2 k-points): 3.5 min on 32 vCPUs (Intel Xeon).", "Together these used 2.6 vCPU-hours."]}}